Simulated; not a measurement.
{"formula": "ScPdIn2", "space_group": "Cmcm", "property": "electric field gradients and quadrupole couplings", "method": {"name": "r²SCAN", "program": "our DFT code", "known_error": "In our tests on 74 crystals, 83 quadrupole couplings of various elements lay typically 10% from the measured ones, and within 25% four times in five, though small ones can be far off."}, "notes": ["The gradients are for atoms at rest. Vzz is the tensor's principal value of largest size. A coupling is the size of eQVzz/h, for the isotope's tabulated quadrupole moment Q (Stone, IAEA, INDC(NDS)-0833, 2021).", "Spin–orbit coupling is left out, which can move the gradients at and beside In. In our tests it moved some heavy elements' by next to nothing, and Bi's in Bi₂Se₃ by over half.", "The gradient at Pd is what is left of large parts that cancel. In our repeats of gradients over 0.3 × 10²¹ V/m² that passed our other checks, our DFT code's and VASP's sizes differed by over a quarter at 3 of 36 sites of Pd and 12 of 55 of Pt."], "caution": "Some of these results are doubtful; see the notes after them.", "structure": {"cell": {"a": 4.37, "b": 10.275, "c": 7.318}, "sites": [["Sc", "4c", 0, 0.0728, 0.25], ["Pd", "4c", 0, 0.7941, 0.25], ["In", "8f", 0, 0.3636, 0.0454]], "relaxed_in": "r²SCAN", "starting_structure": "a calculated one from the Alexandria database"}, "values": {"sites": {"Sc": {"Vzz_1e21_V_per_m2": 2.38, "asymmetry": 0.91, "isotope": "45Sc", "quadrupole_coupling_size_MHz": 12.7, "highest_NQR_line_MHz": 2.47}, "Pd": {"Vzz_1e21_V_per_m2": 3.38, "asymmetry": 0.57, "isotope": "105Pd", "quadrupole_coupling_size_MHz": 54.0, "highest_NQR_line_MHz": 15.3}, "In": {"Vzz_1e21_V_per_m2": 7.02, "asymmetry": 0.05, "Vzz_axis": "along b", "isotope": "115In", "quadrupole_coupling_size_MHz": 131, "highest_NQR_line_MHz": 21.8}}}, "ground_state": {"method": "r²SCAN", "program": "our DFT code", "energy_above_hull_meV_per_atom": 38, "magnetic_order": "none"}, "notes_on_the_results": {"notes": ["Among the atoms of In, Vzz lies along 2 different directions.", "By Löwdin's projections, In's p orbital along the axis of Vzz holds 0.74 electrons, and the two across it 0.85 each on average. These counts move charge from anions to cations, so they compare only between sites with like neighbours, and to about 0.03 electron. In our tests an imbalance of under 0.2 electron followed the gradient poorly.", "At Sc and Pd, a coarser mesh of k-points may change the gradient by up to a quarter, or by 0.04 × 10²¹ V/m² where it is small.", "Where the asymmetry is near 1, Vzz's sign and axis say little.", "The remaining notes are on the crystal's structure and ground state.", "The crystal lies 38 meV per atom above another structure of this formula, one built by analogy with a form of TbPdIn₂, in space group I4mm."]}, "run_times": {"this_property": ["Our DFT code, r²SCAN single point with electric field gradients, 2 runs (8 atoms): 11 s (1,344 k-points) and 17 s (2,520 k-points) on 16 vCPUs (AMD EPYC).", "Our DFT code, r²SCAN single point (8 atoms, 576 k-points): 28 s on 4 vCPUs (AMD EPYC).", "Together these used 9.3 vCPU-minutes."]}}